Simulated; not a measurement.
{"material": "amorphous Si₆₀P₂₄B₁₆ oxide", "family": "silicate glasses and oxynitrides", "design": {"base": "Si", "second": "P", "second_percent": 24, "third": "B", "third_percent": 16, "fourth": null, "fourth_percent": 0, "nitrogen": 0}, "nominal_atomic_percent": {"B": 5.26, "O": 67.11, "P": 7.89, "Si": 19.74}, "method": "One cell of this glass, which learned potentials quenched from the melt and DFT then relaxed. One cell's values scatter about the glass's. Springs kept the hot anions from pairing. So fast a quench leaves more disorder than a real glass has, and the composition may really crystallise or unmix. VASP then calculated the cells in r²SCAN+rVV10 at one k-point, without spin. A cell counts as relaxed if no force is over 0.15 eV/Å. A learned potential proposes how the ions follow a strain or a field, and directions in which it slides are pinned. That can leave one cell's modulus a fifth too high. The moduli are Voigt's averages, an upper bound. Neighbours are counted within 1.32 times the cation's usual distance to its three nearest anions, and their means are over the cations. The mean bond length averages each kind of bond's median. The formation energy is from the elements' crystals and molecules, whose runs had their own cutoff and k-meshes, with no correction. The electrons' responses are plain r²SCAN's. The spectrum is of independent electrons on a finer mesh, with the empty bands raised by HSE06's shift. Tauc's line is fitted where α is 30,000 to 200,000 per cm, and no gap is given where it ends well below the cells' lowest transitions. The index is at 633 nm, from ε∞ in a finite field, with that spectrum's dispersion.", "check_against_measurements": {"summary": "Against measurements on dense films and bulk glasses of oxides and oxynitrides, this method's mean error, and its root-mean-square error in a change, were: density 1% low and 5% (45 cases); Young's modulus 18% low and 21% (29 cases); index 1% high and 3% (34 cases); dielectric constant κ 3% low and 37% (76 cases); Tauc gap 13% low and 23% (31 cases, and 1 with no value). Over amorphous materials of all sorts, they were 1% high and 2% for 50 bond lengths, and 1% high and 13% for 53 coordination numbers. No formation energy or thermal conductivity was compared.", "properties": {"density": {"bar": "met", "least_change_taken_as_resolved": "12%"}, "Young's modulus": {"bar": "missed, with an error in a change of 21% (23% among films), against a bar of 11% and 64% for predicting no change", "least_change_taken_as_resolved": "26%"}, "refractive index": {"bar": "missed, with an error in a change of 4.1% among films, against a bar of 3.5% and 19% for predicting no change", "least_change_taken_as_resolved": "7%"}, "dielectric constant κ": {"bar": "missed, with an error in a change of 37% (45% among films), against a bar of 15% and 90% for predicting no change", "least_change_taken_as_resolved": "57%"}, "Tauc gap": {"bar": "missed, with an error in a change of 23%, against a bar of 9% and 39% for predicting no change", "least_change_taken_as_resolved": "26%"}, "mean bond length": {"bar": "missed, with an error in a change of 2.7% among films, against a bar of 2% and 22% for predicting no change", "least_change_taken_as_resolved": "4%"}, "mean coordination number": {"bar": "missed, with an error in a change of 13% (15% among films), against a bar of 10% and 69% for predicting no change", "least_change_taken_as_resolved": "17%"}}}, "atoms_in_the_cell": {"B": 6, "O": 69, "P": 8, "Si": 20}, "density_g_per_cm3": 2.349, "youngs_modulus_gpa": 68.222, "mean_coordination": 3.912, "mean_bond_length_angstrom": 1.57, "formation_energy_ev_per_atom": -2.695, "static_dielectric_constant": 4.26, "refractive_index": 1.5, "tauc_gap_ev": 7.595, "bulk_modulus_gpa": 42.379, "shear_modulus_gpa": 27.694, "electronic_dielectric_constant": 2.226, "hse06_gap_between_levels_at_gamma_ev": 5.873, "failures": [], "structure_from_the_learned_potential": {"cubic_cell_side_angstrom": 11.155, "positions_angstrom": {"B": [[4.002, 2.922, 8.963], [10.201, 2.949, 1.584], [6.447, 0.511, 2.275], [3.456, 4.942, 5.932], [10.599, 9.742, 7.981], [4.834, 9.997, 1.575]], "O": [[2.827, 6.21, 5.762], [6.673, 3.688, 7.231], [8.908, 2.986, 1.932], [6.463, 5.253, 0.216], [10.559, 2.301, 0.417], [0.597, 6.041, 3.975], [7.481, 10.451, 10.239], [5.282, 0.258, 1.697], [2.022, 5.581, 9.732], [11.027, 10.708, 7.063], [9.581, 1.261, 9.551], [4.203, 4.535, 4.589], [2.241, 1.17, 1.648], [6.283, 5.816, 8.631], [0.389, 9.654, 9.153], [1.757, 3.854, 0.459], [9.919, 10.243, 10.963], [3.412, 0.309, 10.446], [2.489, 7.12, 0.546], [9.374, 5.335, 4.016], [4.385, 1.72, 8.501], [10.339, 6.257, 6.117], [4.881, 3.947, 9.087], [4.793, 4.791, 2.143], [8.034, 3.317, 4.465], [5.754, 8.91, 8.947], [11.083, 4.004, 5.324], [7.005, 8.288, 4.269], [0.844, 8.245, 2.468], [2.263, 11.09, 6.085], [8.569, 8.05, 6.271], [0.121, 8.175, 11.148], [2.703, 3.081, 9.324], [5.114, 9.359, 2.827], [6.993, 7.597, 10.524], [9.832, 9.74, 2.84], [4.661, 7.199, 4.26], [11.153, 3.558, 2.353], [5.462, 9.388, 0.423], [2.685, 7.992, 9.314], [2.754, 8.797, 4.89], [7.14, 5.641, 5.215], [0.4, 5.898, 1.327], [6.139, 7.068, 2.108], [10.649, 8.357, 4.854], [0.171, 3.321, 9.503], [4.1, 10.463, 7.902], [7.344, 4.884, 2.753], [8.885, 3.658, 10.115], [9.267, 9.992, 8.432], [1.689, 2.279, 4.13], [2.499, 3.883, 6.165], [3.926, 2.671, 2.938], [4.406, 6.424, 10.371], [3.385, 9.938, 1.412], [4.511, 5.066, 6.946], [9.207, 1.098, 3.609], [2.426, 4.692, 2.792], [6.377, 9.659, 6.554], [0.693, 1.981, 6.552], [1.877, 0.635, 8.479], [10.747, 8.342, 7.39], [6.734, 1.782, 2.763], [3.347, 0.205, 3.852], [7.445, 10.7, 2.44], [8.372, 10.318, 4.99], [4.385, 8.071, 6.797], [1.149, 10.459, 0.25], [0.947, 10.367, 3.948]], "P": [[9.977, 2.702, 10.144], [5.68, 4.555, 7.837], [10.739, 5.403, 4.793], [7.852, 4.849, 4.24], [10.073, 7.807, 6.164], [0.138, 9.633, 10.634], [2.921, 6.845, 10.179], [3.845, 4.192, 3.181]], "Si": [[7.486, 9.099, 5.551], [1.299, 3.048, 5.527], [0.99, 7.376, 1.137], [6.443, 9.152, 10.382], [1.616, 3.992, 10.021], [1.146, 4.534, 1.778], [2.76, 1.524, 3.145], [6.07, 6.302, 10.174], [5.12, 9.28, 7.546], [8.195, 2.289, 3.197], [3.645, 7.552, 5.46], [2.64, 11.086, 0.646], [0.017, 9.153, 3.501], [1.136, 0.519, 7.061], [2.4, 10.344, 4.69], [6.217, 5.521, 1.775], [8.959, 10.858, 9.742], [8.697, 10.721, 3.458], [5.705, 8.011, 3.347], [3.441, 0.434, 8.832]]}}, "structure_relaxed_by_dft": {"cubic_cell_side_angstrom": 11.183, "positions_angstrom": {"B": [[3.99, 2.926, 8.978], [10.227, 2.963, 1.602], [6.454, 0.515, 2.291], [3.461, 4.96, 5.942], [10.642, 9.758, 7.998], [4.849, 10.018, 1.58]], "O": [[2.826, 6.227, 5.765], [6.673, 3.713, 7.263], [8.934, 2.991, 1.955], [6.47, 5.269, 0.218], [10.581, 2.308, 0.431], [0.588, 6.046, 3.962], [7.515, 10.468, 10.258], [5.288, 0.258, 1.709], [2.052, 5.584, 9.784], [11.073, 10.72, 7.075], [9.616, 1.262, 9.595], [4.2, 4.541, 4.593], [2.249, 1.162, 1.651], [6.267, 5.832, 8.656], [0.397, 9.659, 9.174], [1.757, 3.86, 0.479], [9.959, 10.261, 10.978], [3.42, 0.311, 10.464], [2.498, 7.143, 0.549], [9.398, 5.331, 4.038], [4.374, 1.726, 8.507], [10.38, 6.281, 6.109], [4.856, 3.97, 9.081], [4.819, 4.796, 2.165], [8.035, 3.334, 4.471], [5.759, 8.947, 8.978], [11.122, 4.023, 5.336], [7.019, 8.307, 4.268], [0.845, 8.272, 2.476], [2.279, 11.132, 6.087], [8.604, 8.06, 6.26], [0.137, 8.205, 11.182], [2.699, 3.071, 9.376], [5.113, 9.377, 2.837], [7.003, 7.615, 10.537], [9.859, 9.778, 2.847], [4.673, 7.223, 4.284], [11.179, 3.578, 2.368], [5.498, 9.416, 0.434], [2.692, 7.998, 9.342], [2.766, 8.828, 4.913], [7.153, 5.66, 5.212], [0.406, 5.919, 1.324], [6.137, 7.08, 2.116], [10.679, 8.385, 4.859], [0.168, 3.334, 9.553], [4.116, 10.491, 7.914], [7.376, 4.91, 2.757], [8.907, 3.649, 10.162], [9.308, 10.022, 8.451], [1.7, 2.293, 4.137], [2.507, 3.895, 6.181], [3.924, 2.684, 2.936], [4.414, 6.448, 10.414], [3.398, 9.953, 1.392], [4.528, 5.098, 6.945], [9.219, 1.101, 3.628], [2.444, 4.711, 2.792], [6.392, 9.652, 6.567], [0.706, 1.986, 6.567], [1.882, 0.624, 8.492], [10.778, 8.358, 7.395], [6.747, 1.791, 2.773], [3.357, 0.207, 3.85], [7.454, 10.73, 2.464], [8.39, 10.331, 5.002], [4.384, 8.09, 6.824], [1.161, 10.483, 0.232], [0.956, 10.395, 3.958]], "P": [[10.006, 2.704, 10.188], [5.671, 4.579, 7.851], [10.769, 5.412, 4.795], [7.87, 4.865, 4.246], [10.11, 7.828, 6.165], [0.152, 9.655, 10.652], [2.929, 6.86, 10.215], [3.854, 4.202, 3.186]], "Si": [[7.506, 9.106, 5.558], [1.306, 3.058, 5.541], [0.998, 7.399, 1.146], [6.464, 9.177, 10.408], [1.621, 3.998, 10.067], [1.147, 4.556, 1.795], [2.765, 1.529, 3.148], [6.072, 6.319, 10.204], [5.132, 9.297, 7.567], [8.21, 2.294, 3.213], [3.648, 7.575, 5.48], [2.648, 11.112, 0.639], [0.017, 9.185, 3.507], [1.145, 0.517, 7.068], [2.413, 10.373, 4.696], [6.234, 5.534, 1.781], [8.991, 10.886, 9.763], [8.716, 10.747, 3.472], [5.711, 8.028, 3.356], [3.447, 0.428, 8.847]]}}, "run_times": ["melt and quench on the learned potential PET-MAD-S 1.6 (with VASP's single points, to correct its pressure), 6 runs (98 to 103 atoms): 7,627 to 9,735 s each on 4 vCPUs (AMD EPYC).", "r²SCAN+rVV10 relaxation in VASP, 6 runs (98 to 103 atoms): 342 to 2,106 s each on 16 vCPUs (AMD EPYC, Intel Xeon).", "r²SCAN response to a field in VASP, 4 runs (98 to 103 atoms): 1,059 to 1,806 s each on 16 vCPUs (AMD EPYC, Intel Xeon).", "r²SCAN+rVV10 force constants in VASP, 4 runs (98 to 103 atoms): 525 to 1,599 s each on 16 vCPUs (AMD EPYC).", "r²SCAN+rVV10 elastic constants in VASP, 6 runs (98 to 103 atoms): 877 to 1,581 s each on 16 vCPUs (AMD EPYC).", "HSE06 levels in VASP, 4 runs (98 to 103 atoms): 160 to 196 s each on 16 vCPUs (AMD EPYC).", "r²SCAN optical spectrum in VASP, 4 runs (98 to 103 atoms): 563 to 1,007 s each on 16 vCPUs (AMD EPYC).", "r²SCAN response to a field in VASP (again, by damped steps, as the Born charges had missed their sum rule), 2 runs (103 atoms): 2,001 to 2,424 s each on 16 vCPUs (AMD EPYC)."]}